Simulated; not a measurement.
{"formula": "Cu2MgSnSe4", "space_group": "I-4", "property": "point defect", "of": {"defect": "Se vacancy"}, "method": {"name": "HSE06 supercell at one k-point, with the atoms held where r²SCAN left them after a search in PBEsol, and corrected for its size", "program": "VASP 6.6.1, with our DFT code for the band gap and the permittivities, and pydefect 0.10.1 for the correction", "known_error": "Seven anion vacancies' levels were 0.5 eV from measured ones on average."}, "notes": ["The remaining notes are on the crystal's structure and ground state.", "r²SCAN puts Cu's and Ag's filled d levels too high, so such a compound's gap is typically 0.6 to 1.1 eV too narrow, and can close."], "caution": "Some of these results are doubtful; see the notes after them.", "structure": {"cell": {"a": 5.754, "c": 11.597}, "sites": [["Cu", "2a", 0, 0, 0], ["Cu", "2c", 0, 0.5, 0.25], ["Mg", "2b", 0, 0, 0.5], ["Sn", "2d", 0, 0.5, 0.75], ["Se", "8g", 0.2267, 0.25, 0.1239]], "relaxed_in": "r²SCAN", "starting_structure": "a calculated one from the Open Quantum Materials Database"}, "values": {"host_band_gap_eV": 0.97, "stable_charges": [0], "further_charges_may_be_stable": true, "transition_levels": []}, "ground_state": {"method": "r²SCAN", "program": "our DFT code", "energy_above_hull_meV_per_atom": 21, "magnetic_order": "none"}, "notes_on_the_results": {"notes": ["Charges from +2 to 0 were calculated, in a supercell of 48 atoms whose images lie 10.8 Å apart. There, at one mean-value k-point, away from Γ, VASP relaxed six defect structures with PBEsol, and then, with r²SCAN, the best at each charge that the defect held. A relaxation stops, often at its first step in the second functional, once it is predicted to gain under 4 meV more in the first or 8 meV in the second, and that gain is counted. One that runs out of steps may have up to 50 meV left. The size correction (after Kumagai and Oba) uses a static permittivity of 12.0 to 12.1 by axis, from our DFT code's perturbation theory with r²SCAN. That functional gives this crystal a direct gap of only 0.27 eV, so the permittivity is a rough one, from a coarse k-mesh that avoids the points of high symmetry.", "VASP then ran HSE06 on one of the defect's structures and on the perfect cell, with the atoms held. Those are the states that were stable in r²SCAN or might become so, and the hybrid hasn't tested any other charge. The valence-band top is the perfect cell's highest level, moved by r²SCAN's step from its k-point to the true top, and the gap of 1.0 eV is HSE06's by our DFT code. These values leave out spin–orbit coupling, which narrows the ground state's gap by 0.03 eV.", "The defect is neutral at every Fermi level, with no level found in the gap. No positive state was found to be stable in the gap. No negative state was found to be stable in the gap.", "Counting from the valence-band top, the study from r²SCAN's energies, in the same gap, has no level in the gap.", "At a charge of 0, its 2 nearest Cu (at first 2.42 Å away) move about 0.6 Å outwards, its nearest Mg (at first 2.57 Å away) moves about 0.05 Å outwards, and its nearest Sn (at first 2.58 Å away) moves about 0.5 Å inwards.", "No run was made at a negative charge, since the search stops where PBEsol shows no level of the defect's own for more electrons, so such a state isn't ruled out."]}, "run_times": {"this_property": ["Our DFT code, r²SCAN single point (8 atoms, 4×4×4 k-mesh): 11 s on 4 vCPUs (AMD EPYC).", "Our DFT code, HSE06 single point with band energies, 2 runs (8 atoms, 75 k-points): 57 s (bands at 1 k-point) and 78 s (bands at 3 k-points) on 16 vCPUs (AMD EPYC).", "Our DFT code, HSE06 single point (8 atoms, 75 k-points): 39 s on 16 vCPUs (AMD EPYC).", "Our DFT code, r²SCAN single point with band energies (8 atoms, 5×5×5 k-mesh, bands at 4 k-points): 13 s on 4 vCPUs (AMD EPYC).", "Our DFT code, r²SCAN DFPT permittivity and Born charges with their ground state (8 atoms, 4×4×4 k-mesh): 3.1 min on 16 vCPUs (AMD EPYC).", "Our DFT code, r²SCAN DFPT Γ-point phonons with their ground state (8 atoms, 4×4×4 k-mesh): 12 min on 16 vCPUs (AMD EPYC).", "pydefect, finite-size charge corrections, 3 runs: 1 to 3 s each on 4 vCPUs (AMD EPYC), summing to 5 s.", "Its runs, timed or not, include those on the perfect crystal, and the semilocal search for the defect's structures."]}}